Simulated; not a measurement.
{"property": "binding of a point defect to a dislocation", "host": "GaAs", "host_structure": "zinc-blende", "dislocation": "30° Shockley partial", "burgers_vector": "1/6⟨112⟩, 2.31 Å long", "line": "⟨110⟩", "glide_plane": "{111}", "core": "As core", "form": "glide set, with its core atoms paired along the line", "defect": "Mn in place of Ga", "series": ["Substitutes for Ga, and its vacancy, at the 30° Shockley partial (As core) in GaAs, by defect", "Mn in place of Ga at the dislocations of GaAs, by dislocation"], "definition": "The defect's energy in the perfect crystal less that at its best place found at the core, each over the same cell without it, so that a positive value means attraction. The defect is defined by the atoms added and removed, and may take any shape. The main value has the Fermi level at the middle of each method's own gap, and on each side the charge that HSE06 makes stable there, among those found. The cores' own bands keep their filling.", "cell": "A periodic cell of 576 atoms, 16.0 Å long along the line, has two straight dislocations of opposite sign, joined by a ribbon of intrinsic stacking fault. Each lies 19 Å from the nearest other, and the cell was strained to cancel its mean stress, except along the line. The two cores are chemically unlike, and can carry opposite charges, which shifts each one's electrostatic potential. One dislocation takes the defect.", "method": "Plane-wave PAW DFT in our DFT code, at 0 K, with no vibrations or spin–orbit coupling. Every run has a cutoff of 330 eV (the middle of its fade, and below the program's default for many elements), with our DFT code's larger frozen core for As, and Gaussian smearing of 0.01 eV. r²SCAN relaxed the structures, at its own lattice. The values in HSE06 and a dielectric-dependent r²SCAN hybrid (8.6% exact exchange, which is 1/ε∞ in r²SCAN) are single points on those. Each supercell's energy follows our DFT code's search for lower electronic states, magnetic ones included. The reference is a perfect supercell of 576 atoms with the same length along the line. Forces are under 0.02 eV/Å, at the k-point (¼, ¼, ¼). Charged cells have Kumagai and Oba's correction, with r²SCAN's static permittivity (a mean of 13.7), and the two cells are aligned by the potential at the atoms farthest from the cores. A charge counts only where our own test finds its carriers bound to the defect, and not spread through the cell or along a core. A carrier that only a hybrid's own relaxation would trap is missed.", "search": "At the core the learned potential PET-OMat made 67 relaxations, from unlike sites and from random leaps. At each charge of the main search another learned potential relaxed 47 starts. DFT relaxed 24 structures: the lowest of those and some sites picked for their strain or bonding, and at other charges its own lowest and some with a bond opened. The perfect crystal was searched likewise, with 6 in DFT.", "known_errors": "This kind of calculation missed its small check against measurements. In Si, r²SCAN binds neutral O 44% and neutral B 90% more strongly than measured, and neutral Au 53% more weakly, though measurements average over sites. A weaker check of sites, mostly against images of nitride alloys, passed with 9 of 10: in eight cases in GaN, AlN and diamond (four from one experiment) r²SCAN puts the solute on the observed side of the core, as its size alone would, and in GaN it picks the dislocation that gathers more Al, but not the one that gathers more Mg. Binding energies in other hosts, and the charge levels, are unchecked. In 15 repeats, a cell with 1.8 times the atoms changed r²SCAN's binding by 0.025 eV (3%) on average, and by up to 0.08 eV (20%) for a charged dopant in GaAs. In 5, a longer line changed it by 0.016 eV (1%) on average. In 29 random cases, two searches from different seeds, one twice as wide and neither with exchanges of atoms, gave main values within 0.05 eV in 25. For a vacancy and an interstitial in SiC they differed by 0.6 and 0.7 eV (19 and 66%). In 6 cases the energy at some charge differed by over 0.1 eV, so the other charges and the levels are less sure. On 67 bindings in 14 semiconductors, r²SCAN in VASP differed by 0.024 eV (2%) on average, and at most by 0.18 eV (43%), for Cu in InP. That leaves out five in which VASP ended in another spin state, and those in which it gave no value. In 58 tests of r²SCAN, PBEsol and RPBE on small cells, these settings gave forces within 0.5% of those at 600 eV with the default cores.", "doubts": ["A charged defect's binding here includes the electrostatic potential of a charged line, which depends on the distance to the other core, and in a real crystal on its screening."], "charge": {"at_the_core": -1, "in_the_perfect_crystal": -1}, "binding_energy_eV": {"r²SCAN": 0.52, "HSE06": 0.56, "dielectric-dependent r²SCAN hybrid": 0.55}, "agreement": "All find attraction. They span 0.04 eV, or 7% of their mean size.", "by_charge": {"+2": {"r²SCAN at the core": "leaves holes in a band", "r²SCAN in the perfect crystal": "leaves holes in a band"}, "+1": {"r²SCAN at the core": "not calculated", "r²SCAN in the perfect crystal": "4 As at 2.47–2.48 Å, 3.0 μB"}, "0": {"r²SCAN at the core": "4 As at 2.49–2.53 Å, 4.0 μB", "r²SCAN in the perfect crystal": "4 As at 2.47–2.48 Å, 4.0 μB", "binding_eV": {"r²SCAN": 0.65, "HSE06": 0.69}}, "−1": {"r²SCAN at the core": "4 As at 2.52–2.55 Å, 5.0 μB", "r²SCAN in the perfect crystal": "4 As at 2.49 Å, 5.0 μB", "binding_eV": {"r²SCAN": 0.52, "HSE06": 0.56}}, "−2": {"r²SCAN at the core": "5 As at 2.48–2.94 Å, 4.0 μB, but not stable while the clean core is neutral, so the core itself may hold these carriers", "r²SCAN in the perfect crystal": "leaves electrons in a band"}, "−3": {"r²SCAN at the core": "4 As at 2.51–2.63 Å, 5.0 μB, but not stable while the clean core is neutral, so the core itself may hold these carriers", "r²SCAN in the perfect crystal": "not calculated"}}, "charge_levels": {"about": "Transitions between the charges that count, in eV above the perfect crystal's valence edge, so with no shallow, hydrogen-like ones. HSE06 has only the charges that r²SCAN makes stable in or near its gap, at the core or in the crystal. The core's are given only within the window in which the clean core stays neutral, as judged by the clean array's bands and by opening a bond to trap two carriers.", "r²SCAN": {"crystal's_gap": 0.96, "in_the_perfect_crystal": {"0/−1": 0.11}, "window": [0.1, 0.65], "at_the_core": {"0/−1": 0.24}, "binding_eV_with_the_Fermi_level_at_the_window's_ends": [0.65, 0.52]}, "HSE06": {"crystal's_gap": 1.36, "in_the_perfect_crystal": {"0/−1": 0.09}, "window": [0.12, 0.93], "at_the_core": {"0/−1": 0.21}, "binding_eV_with_the_Fermi_level_at_the_window's_ends": [0.66, 0.56]}}, "by_place": {"about": "r²SCAN's binding at each unlike place that it relaxed, with the charge 0 there and in the perfect crystal. It leaves out 3 where the defect didn't hold that charge or the other dislocation changed, which may be lower.", "columns": ["x from the core's middle (Å)", "y", "the clean site's volume (% over the crystal's)", "nearest atoms", "binding (eV)"], "rows": [[-2.2, 0.0, 8.0, "4 As at 2.49–2.53 Å", 0.65], [1.8, 0.0, 8.4, "4 As at 2.49–2.53 Å", 0.6], [1.0, -6.7, -2.8, "4 As at 2.43–2.46 Å", 0.04]]}, "structures_in_r²SCAN": {"about": "Of the main states. Atoms are given in Å from the guest, with z along the line, and at the core y normal to {111}. The crystal's nearest neighbours are 2.45 Å apart. A Löwdin charge depends on its basis, and suits only a comparison of the two places.", "clean_core": {"period_ang": 8.02, "in_8.02_ang_of_line": {"rings_of_3_4_5_or_7_atoms": {"5": 3}, "atoms_without_their_four_usual_neighbours": {"As bonded to 1 As and 3 Ga": 2}}, "shortest_and_longest_bonds_ang": {"Ga–As": [2.4, 2.56], "As–As": [2.53, 2.53]}, "least_and_greatest_bond_angle_deg": [91, 124]}, "at_the_core": {"ang_from_the_core's_middle": 2.2, "side": "level with its middle", "clean_site's_Voronoi_volume_percent_over_the_crystal's": 8.0, "clean_site's_neighbours": {"As": 4}, "electron's_potential_energy_at_the_clean_site_over_the_far_atoms'_eV": -0.3, "nearest_atoms": "4 As at 2.52–2.55 Å", "ang_off_its_site": 0.04, "host_atoms_that_moved_over_0.3_bonds": 0, "Lowdin_charge_e": 1.08, "moment_added_to_the_cell_muB": 5.0, "guest's_Hirshfeld_moment_muB": 4.4, "charge_correction_eV": 0.05, "atoms": ["Mn 0.00 0.00 0.00", "As 0.29 2.43 0.58", "As -1.37 -0.90 -1.91", "As -1.15 -0.84 2.08", "As 2.06 -1.03 -1.10", "Ga -0.91 3.25 -1.43", "Ga -0.19 -0.02 -3.83", "Ga 2.03 -3.39 -0.40", "Ga -3.58 -0.01 -1.81", "Ga -1.37 -3.28 1.97", "Ga -3.44 -0.01 2.20", "As -0.28 -4.15 -0.10", "Ga -1.44 -3.33 -2.08", "Ga -0.23 0.00 4.19", "As 0.23 2.41 -3.46", "Ga 2.62 3.20 0.84", "Ga -0.92 3.30 2.51", "As 2.01 -1.05 -3.59", "Ga 4.23 -0.05 -0.73", "As -3.28 2.44 -1.55"]}, "in_the_perfect_crystal": {"nearest_atoms": "4 As at 2.49 Å", "ang_off_its_site": 0.0, "host_atoms_that_moved_over_0.3_bonds": 0, "Lowdin_charge_e": 1.06, "moment_added_to_the_cell_muB": 5.0, "guest's_Hirshfeld_moment_muB": 4.35, "charge_correction_eV": 0.05, "atoms": ["Mn 0.00 0.00 0.00", "As 1.18 -0.83 2.03", "As 1.18 -0.83 -2.03", "As 0.00 2.49 0.00", "As -2.35 -0.83 0.00", "Ga 0.03 -0.02 -4.00", "Ga 0.03 -0.02 4.00", "Ga -1.14 3.29 -1.98", "Ga -3.48 -0.02 -1.98", "Ga -1.14 3.29 1.99", "Ga -3.48 -0.02 1.99", "Ga 2.30 3.29 0.00", "Ga 3.46 -0.02 2.03", "Ga -2.34 -3.26 0.00", "Ga 1.17 -3.26 2.03", "Ga 3.46 -0.02 -2.02", "Ga 1.18 -3.26 -2.02"]}}, "run_times": ["r²SCAN relaxation of the host alone in the dipole's cell, with a search for lower electronic states, in our DFT code (576 atoms): 48 s on one H200.", "a search of a defect's sites and shapes, with the learned potential PET-OMat, 2 runs (576 atoms): 108 to 148 s each on 16 vCPUs (AMD EPYC).", "r²SCAN relaxation of the defect in the dipole's cell, with a search for lower electronic states, in our DFT code, 23 runs (576 atoms): 78 to 215 s each on one H100.", "r²SCAN relaxation of the defect in the dipole's cell, with a search for lower electronic states, in our DFT code (576 atoms): 103 s on one H200.", "relaxations with a learned potential, and not DFT, 10 runs (576 atoms): 2 to 8 s each on one shared H100.", "r²SCAN relaxation of the host after the guest has left, in the dipole's cell, with a search for lower electronic states, in our DFT code, 2 runs (576 atoms): 49 to 50 s each on one H100.", "HSE06 single point of the defect in the dipole's cell, with a search for lower electronic states, in our DFT code, 5 runs (576 atoms): 132 to 237 s each on one H100.", "HSE06 single point of the host alone in the dipole's cell, with a search for lower electronic states, in our DFT code (576 atoms): 93 s on one H100.", "r²SCAN relaxation of carriers that the clean core traps, in the dipole's cell, with a search for lower electronic states, in our DFT code (576 atoms): 52 s on one H200.", "r²SCAN relaxation of carriers that the clean core traps, in the dipole's cell, with a search for lower electronic states, in our DFT code (576 atoms): 54 s on one H100.", "HSE06 single point of carriers that the clean core traps, in the dipole's cell, with a search for lower electronic states, in our DFT code (576 atoms): 89 s on one H200.", "dielectric-dependent r²SCAN hybrid single point of the defect in the dipole's cell, with a search for lower electronic states, in our DFT code (576 atoms): 213 s on one H100.", "dielectric-dependent r²SCAN hybrid single point of the host alone in the dipole's cell, with a search for lower electronic states, in our DFT code (576 atoms): 113 s on one H200.", "r²SCAN relaxation of the host alone in the perfect supercell, with a search for lower electronic states, in our DFT code (576 atoms): 41 s on one H100.", "r²SCAN relaxation of the defect in the perfect supercell, with a search for lower electronic states, in our DFT code, 5 runs (576 atoms): 80 to 119 s each on one H100.", "r²SCAN relaxation of the defect in the perfect supercell, with a search for lower electronic states, in our DFT code (576 atoms): 94 s on one H200.", "HSE06 single point of the defect in the perfect supercell, with a search for lower electronic states, in our DFT code (576 atoms): 302 s on one H200.", "HSE06 single point of the host alone in the perfect supercell, with a search for lower electronic states, in our DFT code (576 atoms): 87 s on one H200.", "HSE06 single point of the defect in the perfect supercell, with a search for lower electronic states, in our DFT code, 2 runs (576 atoms): 193 to 248 s each on one H100.", "dielectric-dependent r²SCAN hybrid single point of the defect in the perfect supercell, with a search for lower electronic states, in our DFT code (576 atoms): 222 s on one H100.", "dielectric-dependent r²SCAN hybrid single point of the host alone in the perfect supercell, with a search for lower electronic states, in our DFT code (576 atoms): 114 s on one H200."]}